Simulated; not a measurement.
{"material": "Pm-3m ZrIr₃(100) on P4/mmm CoPt(001)", "family": "joints between two conductors", "design": {"substrate": "CoPt", "film": "ZrIr3", "fit": 1}, "method": "One abrupt interface between two stoichiometric slabs in vacuum, at 0 K, with the film strained to the substrate. Indices are on the axes of each space group's standard setting. Each crystal was relaxed beforehand in r²SCAN+rVV10 in VASP. The learned potential PET-MAD ranked its faces and endings, and with D3 chose the arrangement, and but for magnetic metals and some other magnets set the film's thinning and inner displacements and each slab's far face, which DFT holds as they are. r²SCAN+rVV10 in our DFT code (PAW, 480 eV, dipole correction) relaxed up to 6 Å on each side of the interface, and the same atoms of each slab alone, for up to three pairs of endings. The values are those of the pair with the highest work of separation less the cost of its two cuts, which is the potential's less what the bare slabs gain in DFT.", "check_against_measurements": {"summary": "The works were compared with published values for 30 pairs. The 6 pairs of solid elements, whose values rest on estimated surface energies, were 0.27 J/m² off (root mean square), but the 24 of a metal on a carbide, nitride or boride, mostly measured as liquid drops and then raised by 28% (the median by which the solid metals' calculated surface energies exceed their liquids' measured surface tensions), were 1.3 J/m² too high on average, and their differences hardly beat predicting none (1.15 against 1.26 J/m²). The work functions of 41 faces, nearly all of elements, were 0.31 eV off, and 0.11 eV too low on average. Works between other compounds, and the distance, are unchecked. About a fifth of the library was added after this comparison: most of its magnets, ordered alloys and semimetals, every crystal of over 24 atoms, and those with Pr, Nd or a noble gas.", "properties": {"work of separation": {"bar": "missed, with an error in a change of 1.18 J/m², against a bar of 0.45 and 1.44 for predicting no change", "least_change_taken_as_resolved": "1.45 J/m²"}, "contact potential": {"bar": "missed, with an error in a change of 0.41 eV, against a bar of 0.30 and 0.82 for predicting no change", "least_change_taken_as_resolved": "0.45 eV"}}}, "warnings": ["Nothing tests how far the two crystals would react in time, or whether this interface could be grown. Other faces, endings or oxygen contents can give very different values."], "substrate": {"formula": "CoPt", "space_group": "P4/mmm", "lattice_lengths_A": [2.672, 2.672, 3.711], "face": "(001)", "cells_in_the_ending": 1, "outer_planes_before_relaxing": "Co, Pt at 1.9 Å", "on_the_relaxed_bare_face": "each element's outermost atom lies at a depth of 0.0 Å for Co and 1.8 Å for Pt", "bare_work_function_eV": 4.5}, "film": {"formula": "ZrIr3", "space_group": "Pm-3m", "lattice_lengths_A": [3.943, 3.943, 3.943], "face": "(100)", "cells_in_the_ending": 1, "outer_planes_before_relaxing": "Ir₂, ZrIr at 2.0 Å", "on_the_relaxed_bare_face": "each element's outermost atom lies at a depth of 0.0 Å for Ir and 2.0 Å for Zr", "note": "The lattice lengths are the unstrained crystal's, and the bare levels the strained film's.", "bare_work_function_eV": 5.15}, "fit": "1 cell of ZrIr₃(100) on 2 of CoPt(001), with [001] along [110], in 14.3 Å² and 28 atoms; the film is strained by −4.2% and −4.2% in the plane and +3.5% along its normal", "values": {"work_of_separation_J_per_m2": 6.24, "shortest_distance_across_A": 2.56, "contact_potential_eV": 0.65}, "standard_errors": {}, "definitions": {"work_of_separation_J_per_m2": "The energy to part the interface into two relaxed slabs, with the film still strained.", "shortest_distance_across_A": "The shortest distance between an atom of the substrate and one of the film.", "contact_potential_eV": "The film's work function less the substrate's, on the bare faces that join."}, "search": ["the learned potential PET-MAD, with D3's dispersion, relaxed 32 placings of 4 pairs of endings, and has a work of separation of 6.93 J/m² for this one", "CoPt ends, before relaxing and in one cell of its face, in Co, Pt at 1.9 Å", "ZrIr₃ ends, before relaxing and in one cell of its face, in Ir₂, ZrIr at 2.0 Å", "the potential has no spin, and was given Ni in place of Co", "in the search, ferromagnetic CoPt kept its bulk's structure throughout"], "other_endings": ["in the same DFT with CoPt ending in Pt, Co at 1.9 Å and ZrIr₃ ending in ZrIr, Ir₂ at 2.0 Å, which ranks 0.59 J/m² behind: contact potential −0.58 eV and work of separation 5.59 J/m², with a bare work function of 5.23 eV for CoPt, a bare work function of 4.65 eV for ZrIr₃ and Ir–Pt nearest across (its joined cell's furthest atom, of Ir, moved 0.07 Å)", "in the same DFT with ZrIr₃ ending in ZrIr, Ir₂ at 2.0 Å, which ranks 0.85 J/m² behind: contact potential +0.16 eV and work of separation 5.40 J/m², with a bare work function of 4.65 eV for ZrIr₃ and Ir–Co nearest across (its joined cell's furthest atom, of Ir, moved 0.12 Å)"], "bonding": "shortest distance across 2.56 Å (Ir–Co, the film's atom first); contacts within 1.17 times their covalent radii and 0.7 Å of both atoms' shortest: Ir–Co 56.0 per nm² at 2.56–2.57 Å", "structure": {"cell_A": [[2.672, 2.672, 0.0], [-2.672, 2.672, 0.0], [0.0, 0.0, 38.4]], "symbols": "Pt Co Pt Co Pt Co Pt Co Pt Co Pt Co Pt Co Pt Co Zr Ir Ir Ir Zr Ir Ir Ir Zr Ir Ir Ir", "substrate_atoms": 16, "positions_from_the_learned_potential_A": [[1.34, 1.34, 6.74], [0.0, 0.0, 8.59], [1.34, 1.34, 10.45], [0.0, 0.0, 12.3], [1.34, 1.34, 14.16], [0.0, 0.0, 16.01], [1.34, 1.34, 17.87], [0.0, 0.0, 19.73], [-1.34, 1.34, 6.74], [0.0, 2.67, 8.59], [-1.34, 1.34, 10.45], [0.0, 2.67, 12.3], [-1.34, 1.34, 14.16], [0.0, 2.67, 16.01], [-1.34, 1.34, 17.87], [0.0, 2.67, 19.73], [0.0, 0.0, 31.66], [0.0, 2.67, 31.55], [1.34, 1.34, 29.57], [-1.33, 1.34, 29.57], [-0.0, 0.01, 27.52], [-0.0, 2.68, 27.55], [1.34, 1.34, 25.5], [-1.34, 1.34, 25.5], [0.0, 0.0, 23.49], [-0.0, 2.67, 23.47], [1.34, 1.34, 21.42], [-1.34, 1.34, 21.42]], "relaxed_positions_A": [[1.34, 1.34, 6.74], [0.0, 0.0, 8.59], [1.34, 1.34, 10.45], [0.0, 0.0, 12.3], [1.34, 1.34, 14.16], [0.0, 0.0, 16.0], [1.34, 1.34, 17.83], [0.0, 0.01, 19.68], [-1.34, 1.34, 6.74], [0.0, 2.67, 8.59], [-1.34, 1.34, 10.45], [0.0, 2.67, 12.3], [-1.34, 1.34, 14.16], [0.0, 2.67, 16.0], [-1.34, 1.34, 17.83], [0.0, 2.68, 19.69], [0.0, 0.01, 31.73], [0.0, 2.68, 31.61], [1.34, 1.34, 29.64], [-1.33, 1.34, 29.64], [0.0, 0.01, 27.58], [0.0, 2.68, 27.61], [1.34, 1.35, 25.54], [-1.34, 1.35, 25.54], [0.0, 0.01, 23.52], [0.0, 2.68, 23.48], [1.34, 1.34, 21.42], [-1.34, 1.34, 21.42]], "largest_force_eV_per_A": 0.014}, "run_times": ["structure search with the learned potential PET-MAD and D3 (28 atoms): 62 s on 16 vCPUs (AMD EPYC).", "r²SCAN+rVV10 relaxation of a slab in our DFT code, 6 runs (12 to 28 atoms): 35 to 286 s each on 16 vCPUs (AMD EPYC, Intel Xeon).", "r²SCAN+rVV10 single point of a slab in our DFT code, 7 runs (12 to 28 atoms): 12 to 279 s each on 16 vCPUs (AMD EPYC).", "r²SCAN+rVV10 relaxation of a slab in our DFT code (28 atoms): 1,506 s on 16 vCPUs (AMD EPYC)."]}